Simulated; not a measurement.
{"formula": "BaMg2Sn2", "space_group": "P4/nmm", "property": "electric field gradients and quadrupole couplings", "method": {"name": "r²SCAN", "program": "dft", "known_error": "In our tests on 74 crystals, 83 quadrupole couplings of various elements lay typically 10% from the measured ones, and within 25% four times in five, though small ones can be far off."}, "notes": ["The gradients are for atoms at rest. Vzz is the tensor's principal value of largest size. A coupling is the size of eQVzz/h, for the isotope's tabulated quadrupole moment Q (Stone, IAEA, INDC(NDS)-0833, 2021). A site's number counts its element's sites in the structure's order.", "Spin–orbit coupling is left out, which can move the gradients at and beside Sn. In our tests it moved some heavy elements' by next to nothing, and Bi's in Bi₂Se₃ by over half.", "The remaining notes are on the crystal's structure and ground state.", "A crystal with this formula and space group has been made, but this one began from another, predicted structure, and needn't have the same arrangement of atoms."], "caution": "Some of these results are doubtful; see the notes after them.", "values": {"sites": {"Ba": {"Vzz_1e21_V_per_m2": 3.5, "asymmetry": 0.0, "isotope": "137Ba", "quadrupole_coupling_size_MHz": 20.0, "highest_NQR_line_MHz": 9.98}, "Mg1": {"Vzz_1e21_V_per_m2": -0.21, "asymmetry": 0.0, "Vzz_axis": "along c", "isotope": "25Mg", "quadrupole_coupling_size_MHz": 1.0, "highest_NQR_line_MHz": 0.301}, "Mg2": {"Vzz_1e21_V_per_m2": -0.99, "asymmetry": 0.0, "Vzz_axis": "along c (towards a neighbouring Sn)", "isotope": "25Mg", "quadrupole_coupling_size_MHz": 4.77, "highest_NQR_line_MHz": 1.43}, "Sn1": {"Vzz_1e21_V_per_m2": -25.0, "asymmetry": 0.0}, "Sn2": {"Vzz_1e21_V_per_m2": 0.19, "asymmetry": 0.0}}}, "structure": {"origin_choice": 2, "cell": {"a": 4.902, "c": 12.172}, "sites": [["Ba", "2c", 0.25, 0.25, 0.252], ["Mg", "2a", 0.75, 0.25, 0], ["Mg", "2c", 0.25, 0.25, 0.6344], ["Sn", "2b", 0.75, 0.25, 0.5], ["Sn", "2c", 0.25, 0.25, 0.8652]], "relaxed_in": "r²SCAN", "starting_structure": "a calculated one from the Alexandria database"}, "ground_state": {"method": "r²SCAN", "program": "dft", "energy_above_hull_meV_per_atom": 10, "magnetic_order": "none"}, "notes_on_the_results": {"notes": ["At Ba, Sn1 and Sn2, a coarser mesh of k-points may change the gradient by up to a quarter, or by 0.04 × 10²¹ V/m² where it is small.", "The remaining notes are on the crystal's structure and ground state.", "The crystal lies 10 meV per atom above another structure of this formula, one from the Materials Project in space group P4/nmm too but with its atoms arranged differently."]}, "run_times": {"this_property": ["r²SCAN single point with electric field gradients, 2 runs (10 atoms): 9 s (648 k-points) and 24 s (1,352 k-points) on 16 vCPUs."]}}